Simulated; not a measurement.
{"fragment": "SiF(CH3)2", "formula": "SiC2H6F", "face": "Mo(110)", "about": "Part of a network of reactions for the thermal atomic layer deposition of Mo on itself. The slab was cut from the crystal at rev-vdW-DF2's lattice (a = 3.149 Å), and is 6.7 Å thick, with its lowest 50% of atoms held. In rev-vdW-DF2's tests of this slab with Cl, CO and an adatom, a finer k-mesh than the energies' moved an energy of adsorption by up to 0.03 eV (1.5%), a wider cell (where the site was the same) by 0.02 eV (0.8%), and more held layers by 0.02 eV (0.9%), where the percentages are of those energies' mean size. ", "method": "Plane-wave PAW DFT. rev-vdW-DF2 made the structures and vibrations, from starts that learned potentials proposed, and r²SCAN+rVV10, optB88-vdW and RPBE are single points on those structures. optB88-vdW is close kin to rev-vdW-DF2, so their agreement shows little, and RPBE has no dispersion, so it binds large fragments too weakly. A star marks what is adsorbed. Each fragment is alone in its cell on a clean face, where a film that grows is crowded and rough. Energies are electronic, with no zero-point energy unless they say so. The slab is Mo64, with its lowest 32 atoms held, in a cell of 1.12 nm² by 25 Å, with a dipole correction. Its k-mesh is 2×2 shifted for structures and 3×3 for energies, which are extrapolated from a Gaussian smearing of 0.2 eV. Each energy had a search for lower electronic states. rev-vdW-DF2's also tested for a magnet, and the other methods have spin only where it found one. Free molecules and solids were relaxed in rev-vdW-DF2 too, in cells and meshes of their own, and each method has one cutoff for them and the slab. Atoms count as bonded within 1.22 times the sum of their covalent radii plus 0.1 Å, and hollows of different stacking aren't told apart. Wavenumbers are with the slab held still, so by the reduced mass the stretch of a bond to one of its atoms is too low, by up to about half where that atom is much the lighter.", "search": "The learned potential PET-MAD relaxed 112 starts, which were made by docking it at random sites. It then tried 64 changes to the lowest. Another learned potential relaxed 144 more starts. DFT relaxed 5 of the proposed structures.", "known_errors": ["Against 9 binding energies of H, O and small molecules on Ru, Rh and Ir, derived from measurements, the mean absolute error was 0.33 eV (29% of the mean size) in rev-vdW-DF2, 0.49 (43%) in r²SCAN+rVV10, 0.33 (29%) in optB88-vdW and 0.29 (25%) in RPBE. In rev-vdW-DF2, all of them were too strong. RPBE's error is mostly that of NH₃ and two alkanes, which it binds too weakly or not at all. In rev-vdW-DF2, 7 differences between them of over 0.2 eV (0.61 on average) were 25% off, and 100% had the right sign. So rev-vdW-DF2 missed our pass mark (0.2 eV and 25%, with differences under 50% off and 85% right in sign). Trends between faces are barely tested. No measured case had a halogen, a precursor or a large ligand, or was on Mo or a compound.", "A random 75 early fragments were searched again, about three times as hard and from another seed. In rev-vdW-DF2 that found a state over 0.1 eV lower (3% of a mean formation energy) in 6 of them, by at most 0.8 eV. The larger ones among them had had about 50 to 65 starts on PET-MAD, where later ones have 112."], "formation_energy_eV": {"reaction": "2 CH4(g) + SiH4(g) + HF(g) → SiF(CH3)2* + 3.5 H2(g)", "rev-vdW-DF2": -2.04, "r²SCAN+rVV10": -2.27, "optB88-vdW": -2.06, "RPBE": -0.82, "range": "1.45 eV, 81% of their mean size (0.23 eV without RPBE)", "signs": "agree"}, "in_rev-vdW-DF2": {"bonded": "C to 1 Mo; H to 1 Mo; Si to 3 Mo; F to 1 Mo", "bonds_to_the_slab_Å": {"C1–Mo(s)": [2.67], "H3–Mo(s)": [2.17], "Si5–Mo(s)": [2.57, 2.76, 2.9], "F10–Mo(s)": [2.35]}, "own_bonds_Å": {"C1–Si5": 1.91, "Si5–C6": 1.88, "Si5–F10": 1.72}, "bader_charge_e": -0.4, "bader_charges_e": {"C1": -0.75, "Si5": 1.81, "C6": -0.69, "F10": -0.87}, "work_function_eV": {"clean": 4.84, "with_it": 4.38}, "d_band_centre_of_the_bonded_atoms_when_clean_eV": -0.21, "largest_move_of_a_slab_atom_Å": 0.11, "wavenumbers_cm-1": "69 84 94 119 163 182 191 229 238 249 328 578 622 667 704 718 768 814 1221 1277 1290 1391 1403 1406 2585 2932 2947 3015 3017 3034", "poses_and_their_eV_above_it_on_the_structures_mesh": [["C to 1 Mo; H to 1 Mo; Si to 3 Mo; F to 1 Mo", 0.0], ["Si to 3 Mo; C to 1 Mo; H to 1 Mo; F to 1 Mo", 0.0], ["Si to 3 Mo; C to 1 Mo; F to 1 Mo", 0.11], ["C to 1 Mo (×2); Si to 3 Mo", 0.13]], "structure_Å": "C1 0.00 0.00 2.77; H2 -0.38 0.85 3.36; H3 -0.84 -0.21 2.05; H4 0.05 -0.90 3.40; Si5 1.78 0.45 2.23; C6 2.87 -0.07 3.67; H7 3.90 0.29 3.53; H8 2.90 -1.16 3.75; H9 2.47 0.35 4.61; F10 1.77 2.16 2.40; Mo(s) 0.15 -0.24 0.11; Mo(s) 2.88 -0.24 0.01; Mo(s) 1.96 2.38 0.06"}, "run_times": ["a search for a fragment's poses with the learned potential PET-MAD (74 atoms): 312 s on 16 vCPUs (Intel Xeon).", "relaxations with a learned potential, and not DFT (74 atoms): 25 s on one shared H100.", "rev-vdW-DF2 relaxation of a slab, 6 runs (64 to 74 atoms): 29 to 184 s each on 16 vCPUs (AMD EPYC, Intel Xeon).", "rev-vdW-DF2 single point on a slab, with a search for lower electronic states, 3 runs (64 to 74 atoms): 20 to 285 s each on 16 vCPUs (AMD EPYC).", "r²SCAN+rVV10 single point on a slab, with a search for lower electronic states, 2 runs (64 to 74 atoms): 166 to 177 s each on 16 vCPUs (AMD EPYC).", "optB88-vdW single point on a slab, with a search for lower electronic states, 2 runs (64 to 74 atoms): 41 to 188 s each on 16 vCPUs (AMD EPYC, Intel Xeon).", "RPBE single point on a slab, with a search for lower electronic states, 2 runs (64 to 74 atoms): 45 to 71 s each on 16 vCPUs (AMD EPYC).", "rev-vdW-DF2 force constants of an adsorbate by finite differences in the DFT code, 2 runs (74 atoms): 652 to 674 s each on 16 vCPUs (Intel Xeon)."]}